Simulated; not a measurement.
{"formula": "AgBiSbS4", "space_group": "Imma", "property": "Mössbauer parameters", "of": {"nucleus": "121Sb"}, "method": {"name": "r²SCAN+rVV10", "program": "dft", "known_error": "In our tests its isomer shifts missed 16 measured ones by 0.5 mm/s on average, and its quadrupole couplings missed 83 measured ones of various elements, three of them Sb's, by 10% in the median."}, "notes": ["The parameters are for atoms at rest. Velocities are for the γ ray of 37.13 keV. The coupling is eQVzz, for the ground level's tabulated quadrupole moment Q of −543 mb (Stone, IAEA, INDC(NDS)-0833, 2021).", "The isomer shift is against InSb, from the density at the nucleus by a straight line that is fitted to the measured shifts of 16 sites. In our tests that line put InSb itself at +0.47 mm/s, and not at zero. How well it ranks similar crystals hasn't been tested.", "Spin–orbit coupling is left out, which can move the gradients at and beside Bi and Sb. In our tests it moved some heavy elements' by next to nothing, and Bi's in Bi₂Se₃ by over half."], "structure": {"cell": {"a": 7.714, "b": 7.975, "c": 11.218}, "sites": [["Ag", "4e", 0, 0.25, 0.6299], ["Bi", "4a", 0, 0, 0], ["Sb", "4c", 0.25, 0.25, 0.25], ["S", "8h", 0, 0.0162, 0.2523], ["S", "8i", 0.2471, 0.25, 0.4839]], "relaxed_in": "r²SCAN+rVV10", "starting_structure": "a calculated one from the Alexandria database"}, "values": {"sites": {"Sb": {"isomer_shift_mm_per_s": -4.4, "quadrupole_coupling_mm_per_s": 1.97, "Vzz_1e21_V_per_m2": -4.5, "asymmetry": 0.36, "Vzz_axis": "towards a neighbouring S"}}}, "ground_state": {"method": "r²SCAN+rVV10", "program": "dft", "energy_above_hull_meV_per_atom": 70, "magnetic_order": "none"}, "notes_on_the_results": {"notes": ["By Löwdin's projections, Sb's valence shell holds 1.74 s and 2.34 p electrons, of which the p orbital along the axis of Vzz holds 0.79 electrons, and the two across it 0.77 each on average. These counts move charge from anions to cations, so they compare only between sites with like neighbours, and to about 0.03 electron. In our tests an imbalance of under 0.2 electron followed the gradient poorly. In a few test crystals an s electron was worth about −19 mm/s of shift, and a p electron +1."]}, "run_times": {"this_property": ["r²SCAN+rVV10 single point with electric field gradients, 2 runs (14 atoms): 19 s (300 k-points) and 25 s (576 k-points) on 16 vCPUs (AMD EPYC).", "r²SCAN+rVV10 single point (14 atoms, 300 k-points): 20 s on 16 vCPUs (AMD EPYC).", "Together these used 17 vCPU-minutes."]}}